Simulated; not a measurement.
{"formula": "Ni2MnIn", "space_group": "Fm-3m", "property": "relaxed structure and ground state", "method": {"name": "r²SCANh", "program": "dft", "in_general": "The crystal is relaxed with density functional theory in a plane-wave PAW code, using r²SCANh, a hybrid of r²SCAN with a tenth of exact exchange, with spin. DFT starts from a learned potential's guess (PET-MAD or PET-OMat) where that lies near the starting structure, and from the starting structure too where the guess goes far. A few collinear magnetic orders are tried wherever a moment survives, and the relaxation keeps the starting symmetry unless such an order lowers it. All this is at 0 K, for perfectly ordered crystals, without zero-point energy, spin–orbit coupling, a Hubbard U or long-range dispersion forces. Here r²SCAN relaxes each crystal first and searches its magnetic orders. r²SCANh then relaxes it again on a coarser k-mesh, and its energy is corrected to the usual mesh by the change that r²SCAN shows between the two. That leaves an error of about 2 meV per atom in an insulator, and up to 20 in a metal. Where both functionals give a crystal no moments and a gap of over 0.15 eV, and r²SCAN shows that the coarser mesh displaces its structure, that is corrected in the same way.", "caveats": ["Elemental Ni's magnetic order and energy are in doubt, since its d orbitals have several states. In our tests in HSE06, a ferromagnet of lower symmetry lay 0.05 eV per atom below the cubic one that was compared.", "In a magnetic alloy or element, r²SCANh has several states of the d orbitals, and one of lower symmetry may lie below this one. In our tests in HSE06 one did in four of eight such metals, by 0.04 to 0.21 eV per atom. Opposed spins can themselves lower the symmetry and reach such a state, so the difference between the two orders may be off by as much."]}, "notes": ["In a magnetic alloy or element, r²SCANh has several states of the d orbitals, and one of lower symmetry may lie below this one. In our tests in HSE06 one did in four of eight such metals, by 0.04 to 0.21 eV per atom. Opposed spins can themselves lower the symmetry and reach such a state, so the difference between the two orders may be off by as much.", "r²SCANh began from r²SCAN's result, and ran on a coarser k-mesh. Its energy is corrected to the usual mesh by the change that r²SCAN shows between the two, which in a metal leaves it uncertain by 5 to 20 meV per atom.", "Elemental Ni's magnetic order and energy are in doubt, since its d orbitals have several states. In our tests in HSE06, a ferromagnet of lower symmetry lay 0.05 eV per atom below the cubic one that was compared."], "structure": {"cell": {"a": 6.079}, "sites": [["Ni", "8c", 0.25, 0.25, 0.25], ["Mn", "4a", 0, 0, 0], ["In", "4b", 0.5, 0.5, 0.5]], "relaxed_in": "r²SCANh", "starting_structure": "a measured one from the Crystallography Open Database", "before_relaxation": {"space_group": "Fm-3m", "cell": {"a": 6.075}, "sites": [["Ni", "8c", 0.25, 0.25, 0.25], ["Mn", "4a", 0, 0, 0], ["In", "4b", 0.5, 0.5, 0.5]]}}, "values": {"volume_Å3_per_atom": 14.04, "density_g_per_cm3": 8.49, "formation_energy_eV_per_atom": -0.27, "band_gap_eV": 0.0, "magnetic_order": "ferromagnetic", "net_spin_moment_μB_per_formula_unit": 5.98, "largest_atomic_spin_moment_μB": 4.12}, "measured": ["Measured at an unlisted temperature: a = 6.075 Å (Buschow et al., Journal of Magnetism and Magnetic Materials 38, 1, 1983; COD 1537968). The relaxed volume is 0.2% larger."], "notes_on_the_results": {"notes": ["Relaxed Ni₂MnIn: space group Fm-3m, 4 atoms in the primitive cell, 14.04 Å³ per atom, 8.49 g/cm³", "Neighbours: Ni has 4 Mn at 2.63 Å, 4 In at 2.63 Å and 6 Ni at 3.04 Å. Mn has 8 Ni at 2.63 Å and 6 In at 3.04 Å. In has 8 Ni at 2.63 Å and 6 Mn at 3.04 Å.", "Formation energy: −0.270 eV per atom, from ferromagnetic fcc Ni (space group Fm-3m), antiferromagnetic δ-Mn (space group Im-3m, not its usual form) and tetragonal In (space group I4/mmm).", "Magnetism: ferromagnetic, with a net moment of 5.98 μB per formula unit (μ₀M = 1.241 T). The moments within atomic spheres, whose radii are about 0.4 of each atom's shortest bond and so grow with it, are Ni 0.95, Mn 4.12 μB. r²SCAN searched the magnetic orders from six collinear starts, and its best with opposed spins was then relaxed in r²SCANh too. In r²SCANh that lies 67 meV per Ni or Mn atom above parallel spins, give or take 27 on these k-meshes. In r²SCAN itself, the best order with opposed spins lies 31 meV per Ni or Mn atom above parallel spins.", "r²SCAN had relaxed the crystal to 13.68 Å³ per atom.", "Band gap (r²SCANh): none, so it is a metal."]}, "run_times": {"this_calculation": ["r²SCAN single point, 11 runs (spin-polarised): from 4 s (4 atoms, 8×8×8 k-mesh) to 23 s (16 atoms, 128 k-points, light settings) on 4 vCPUs, summing to 2.3 min.", "r²SCAN relaxation (4 atoms, 9×9×9 k-mesh, spin-polarised, 4 steps): 8 s on 4 vCPUs (AMD EPYC).", "r²SCAN relaxation, 2 runs (spin-polarised): 6 s (8 atoms, 392 k-points, 5 steps) and 11 s (4 atoms, 16×16×16 k-mesh, 4 steps) on 16 vCPUs.", "r²SCAN single point (4 atoms, 8×8×8 k-mesh, spin-polarised, light settings): 11 s on 4 vCPUs (AMD EPYC).", "r²SCANh single point, 4 runs (spin-polarised): from 55 s (4 atoms, 8×8×8 k-mesh) to 6.6 min (8 atoms, 256 k-points) on 16 vCPUs, summing to 14 min.", "r²SCANh relaxation, 2 runs (spin-polarised): 3.3 min (4 atoms, 8×8×8 k-mesh, 6 steps) and 17 min (8 atoms, 256 k-points, 4 steps) on 16 vCPUs.", "Together these used 9.2 vCPU-hours."]}}